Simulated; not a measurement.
{"formula": "CaMgRh", "space_group": "Imma", "property": "electric field gradients and quadrupole couplings", "method": {"name": "r²SCAN", "program": "dft", "known_error": "In our tests on 74 crystals, 83 quadrupole couplings of various elements lay typically 10% from the measured ones, and within 25% four times in five, though small ones can be far off."}, "notes": ["The gradients are for atoms at rest. Vzz is the tensor's principal value of largest size. A coupling is the size of eQVzz/h, for the isotope's tabulated quadrupole moment Q (Stone, IAEA, INDC(NDS)-0833, 2021)."], "caution": "Some of these results are doubtful; see the notes after them.", "values": {"sites": {"Ca": {"Vzz_1e21_V_per_m2": -0.15, "asymmetry": 0.36, "isotope": "43Ca", "quadrupole_coupling_size_MHz": 0.144, "highest_NQR_line_MHz": 0.03}, "Mg": {"Vzz_1e21_V_per_m2": -2.58, "asymmetry": 0.78, "Vzz_axis": "at 33° to its shortest bond (to Rh)", "isotope": "25Mg", "quadrupole_coupling_size_MHz": 12.4, "highest_NQR_line_MHz": 3.41}, "Rh": {"Vzz_1e21_V_per_m2": -11.2, "asymmetry": 0.74}}}, "structure": {"cell": {"a": 5.934, "b": 5.937, "c": 7.049}, "sites": [["Ca", "4e", 0, 0.25, 0.6589], ["Mg", "4c", 0.25, 0.25, 0.25], ["Rh", "4a", 0, 0, 0]], "relaxed_in": "r²SCAN", "starting_structure": "a calculated one from the Alexandria database"}, "ground_state": {"method": "r²SCAN", "program": "dft", "energy_above_hull_meV_per_atom": 55, "magnetic_order": "none"}, "notes_on_the_results": {"notes": ["At Ca and Rh, a coarser mesh of k-points may change the gradient by up to a quarter, or by 0.04 × 10²¹ V/m² where it is small.", "The remaining notes are on the crystal's structure and ground state.", "Another structure of this formula, one from OQMD in space group Pnma, lies 47 meV per atom below the crystal."]}, "run_times": {"this_property": ["r²SCAN single point with electric field gradients (6 atoms, 15×15×15 k-mesh): 20 s on 16 vCPUs (Intel Xeon).", "r²SCAN single point with electric field gradients (6 atoms, 1,536 k-points): 17 s on 4 vCPUs (Intel Xeon).", "Together these used 6.5 vCPU-minutes."]}}